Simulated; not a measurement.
{"formula": "ThTc2", "space_group": "P6_3/mmc", "property": "Raman spectrum", "method": {"name": "harmonic modes at Γ, from force constants by perturbation theory in r²SCAN", "program": "The DFT code, with our own scripts for the modes and their symmetries", "known_error": "In our tests on 8 metals, half of 23 measured Raman lines were met within 2.1%, but three were 13 to 15% off."}, "notes": ["The lines' areas aren't calculated.", "The k-points can move a metal's low modes far: in our tests a denser mesh raised one by half in one metal, and made a large imaginary one real in another.", "The vibrations are calculated without spin–orbit coupling, which can shift them with such heavy atoms."], "caution": "Some of these results are doubtful; see the notes after them.", "structure": {"cell": {"a": 5.229, "c": 9.789}, "sites": [["Th", "4f", "1/3", "2/3", 0.0648], ["Tc", "2a", 0, 0, 0], ["Tc", "6h", 0.8306, 0.6612, 0.25]], "relaxed_in": "r²SCAN", "starting_structure": "a calculated one from the Materials Project"}, "values": {"lines_allowed_by_symmetry": 7, "strongest_line_cm-1": null, "strongest_line_percent_of_area": null, "strongest_line_efficiency_1e-9_per_cm_per_sr": null, "total_efficiency_1e-9_per_cm_per_sr": null, "lines": [{"frequency_cm-1": 61, "symmetry": "E2g", "kinetic_energy_and_motion": "Tc 83%, Th 17%"}, {"frequency_cm-1": 104, "symmetry": "A1g", "kinetic_energy_and_motion": "Th 100%"}, {"frequency_cm-1": 106, "symmetry": "E1g", "kinetic_energy_and_motion": "Th 100%"}, {"frequency_cm-1": 110, "symmetry": "E2g", "kinetic_energy_and_motion": "Th 64%, Tc 36%"}, {"frequency_cm-1": 175, "symmetry": "E2g", "kinetic_energy_and_motion": "Tc 81%, Th 19%"}, {"frequency_cm-1": 175, "symmetry": "E1g", "kinetic_energy_and_motion": "Tc 100%"}, {"frequency_cm-1": 257, "symmetry": "A1g", "kinetic_energy_and_motion": "Tc 100%"}], "optical_modes_by_where_symmetry_allows_them": {"Raman": "2A1g + 2E1g + 3E2g", "infrared": "2A2u + 3E1u", "neither Raman nor infrared": "A2g + 2B1g + B1u + 3B2u + 3E2u"}}, "ground_state": {"method": "r²SCAN", "program": "dft", "energy_above_hull_meV_per_atom": 0, "magnetic_order": "none"}, "notes_on_the_results": {"notes": ["In r²SCAN the crystal has no gap, so any laser would be in resonance.", "A separate calculation of its harmonic spectrum, by frozen waves, found no imaginary mode at its own wavevectors.", "The remaining notes are on the crystal's structure and ground state.", "Learned potentials relaxed some other structures of this formula and put them higher, and DFT didn't calculate them, so one may still be lower."]}, "run_times": {"this_property": ["r²SCAN DFPT Γ-point phonons with their ground state (12 atoms, 500 k-points): 24 min on 16 vCPUs (Intel Xeon)."]}}